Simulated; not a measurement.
{"formula": "HgAl2Te3S", "space_group": "P1", "property": "effective masses", "method": {"name": "r²SCAN+rVV10 without spin–orbit coupling or phonons, as the bare bands' conductivity masses, averaged over each edge's carriers at 300 K", "program": "The DFT code and BoltzTraP2 26.3.1", "known_error": "In our tests against HSE06 with spin–orbit coupling, r²SCAN's mean masses were 8% off for the electrons of 12 semiconductors and 13% off for the holes of nine, which were mostly too light."}, "notes": ["A carrier's mass is the harmonic mean over directions.", "The distance to the next band is the least at one k-point, among the states within 0.1 eV of the edge.", "Spin–orbit coupling on its heavy atoms can change the masses markedly.", "Coordinates of k are in the reciprocal axes of the conventional cell.", "The remaining notes are on the crystal's structure and ground state.", "The gap in r²SCAN+rVV10 is typically 20 to 30% too narrow, by our tests.", "With spin–orbit coupling a gap in r²SCAN+rVV10 is usually too narrow, so it needn't be nearer the real one than the gap without."], "structure": {"cell": {"a": 6.039, "b": 6.073, "c": 7.051, "alpha": 115.14, "beta": 113.33, "gamma": 91.8}, "sites": [["Hg", "1a", 0, 0, 0], ["Al", "1a", 0.2733, 0.729, 0.4911], ["Al", "1a", 0.4974, 0.4956, 0.029], ["Te", "1a", 0.1283, 0.5827, 0.733], ["Te", "1a", 0.6193, 0.1491, 0.7327], ["Te", "1a", 0.8824, 0.8821, 0.2996], ["S", "1a", 0.3891, 0.4085, 0.2664]], "relaxed_in": "r²SCAN+rVV10", "starting_structure": "a calculated one from the Open Quantum Materials Database"}, "values": {"electron_mass_mₑ": 0.24, "electron_masses_by_direction_mₑ": {"at 13° from [110]": 0.19, "at 16° from [1−10]": 0.22, "at 11° from the normal to the ab plane": 0.34}, "electron_density_of_states_mass_mₑ": 0.3, "effective_density_of_conduction_states_at_300_K_per_cm3": 4.2e+18, "conduction_bottom_at": "zone-boundary point k = (0.5, 0.5, −0.5)", "distance_to_the_next_conduction_band_eV": 1.16, "hole_mass_mₑ": 0.94, "hole_masses_by_direction_mₑ": {"at 21° from [011]": 0.47, "at 15° from a": 1.3, "at 11° from [1−11]": 3.6}, "hole_density_of_states_mass_mₑ": 2.5, "effective_density_of_valence_states_at_300_K_per_cm3": 9.8e+19, "valence_top_at": "near k = (0.03, −0.29, 0.4)", "distance_to_the_next_valence_band_eV": 0.03}, "ground_state": {"method": "r²SCAN+rVV10", "program": "dft", "energy_above_hull_meV_per_atom": 52, "magnetic_order": "none"}, "run_times": {"this_property": ["r²SCAN+rVV10 single point with band energies, 5 runs (7 atoms, 4×4×4 k-mesh): from 14 s (bands at 259 k-points) to 26 s (bands at 279 k-points) on 16 vCPUs (Intel Xeon), summing to 96 s.", "r²SCAN+rVV10 single point with band energies (7 atoms, 4×4×4 k-mesh, bands at 1 k-point): 20 s on 4 vCPUs (Intel Xeon).", "BoltzTraP2, band interpolation and Boltzmann transport (7 atoms, 4 bands, 650 irreducible k-points): 13 s on 4 vCPUs (AMD EPYC).", "Together these used 28 vCPU-minutes."]}}